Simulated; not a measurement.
{"formula": "Ba4Sr5Ca4", "space_group": "I4/m", "property": "orbital make-up of the electronic states", "method": {"name": "r²SCAN, with Löwdin's projections of the states", "program": "our DFT code", "known_error": "In our tests on 61 crystals, our DFT code and VASP agreed within 0.05 eV on a centre and 1 point on a share nine times in ten, but another choice of orbitals often changes a share by 10 to 60% of itself, and typically moves a centre by 0.1 eV, or by 0.3 for an early metal's d and 0.7 for a metal's p."}, "notes": ["Our DFT code projects the states on free atoms' orbitals, made orthogonal by Löwdin's method, and our own script averages over energy, so counts and shares are approximate."], "caution": "Some of these results are doubtful; see the notes after them.", "values": {"filled_shells": null, "shares_at_the_fermi_level_percent": null}, "structure": {"cell": {"a": 15.432, "c": 6.021}, "sites": [["Ba", "8h", 0.1542, 0.2358, 0], ["Sr", "2a", 0, 0, 0], ["Sr", "8h", 0.3011, 0.4672, 0], ["Ca", "8h", 0.0699, 0.6061, 0]], "relaxed_in": "r²SCAN", "starting_structure": "a calculated one from the Alexandria database"}, "ground_state": {"method": "r²SCAN", "program": "our DFT code", "energy_above_hull_meV_per_atom": 43, "magnetic_order": "none"}, "notes_on_the_results": {"notes": ["A run for this analysis departs from the ground state's: a moment differs by 0.28 μB. So one of the two isn't converged, or they are in different states. For that reason its figures, which follow, don't count as the crystal's values. Filled states per atom, of the shells that this analysis covers, with their centre, and in brackets their mean energies around the 10% and the 90% mark: Ba 5p, 6.0 electrons at −14.65 eV (−14.79 to −14.55). Energies are from the Fermi level, and states are counted down to −17 eV. A shell may have gaps between its marks, and a little weight in a distant band can pull either one far out.", "A run for this analysis departs from the ground state's: a moment differs by 0.28 μB. So one of the two isn't converged, or they are in different states. For that reason its figures, which follow, don't count as the crystal's values. States at the Fermi level, per eV and per atom of each element: Ba 5d 1.289, Sr 4d 1.005 and Ca 3d 0.618. So the states there are 32% Ba 5d, 31% Sr 4d, 15% Ca 3d and 21% in other orbitals. The d shells of Ba, Sr and Ca are wide enough to take in part of their neighbours' states, so their shares can be too high. All the states, of both spins, per eV and atom: 1.234 at the Fermi level. Below it they average 1.173 over 0.3 eV and 0.905 over 1.5 eV, and above it 1.579 and 1.894. Within 1.5 eV of the Fermi level, and averaged over about 0.1 eV, that density is highest (2.15) at +0.55 eV. It is lowest (0.60) at the lower end of that range.", "The remaining notes are on the crystal's structure and ground state.", "No moments are counted, by the atomic spheres and the net moment, but the run that gives the ground state's energy is spin-polarised, which the real crystal may not be. Its spin density's absolute value adds up to 0.22 μB per atom. Other results here may be for a state without spin."]}, "run_times": {"this_property": ["Our DFT code, r²SCAN single point with density of states, 8 runs (13 atoms, 12×12×12 k-mesh for the density of states, spin-polarised): from 19 min to 25 min (both of those: 10×10×10 k-mesh) on 16 vCPUs (AMD EPYC), summing to 3.0 h.", "Of these, the runs added for the analysis of the shells (methods run: r²SCAN) used 23 vCPU-hours.", "Of these, the runs added for the analysis of the Fermi level (methods run: r²SCAN) used 25 vCPU-hours.", "A calculation may also rest on runs that weren't added for it."]}}